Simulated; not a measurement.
{"formula": "BaO2", "space_group": "I4/mmm", "property": "the electronic and static permittivities, Born charges and optical vibrations at Γ", "method": {"name": "the dielectric response, starting from the crystal as relaxed in PBE0", "program": "our DFT code", "run_in": "PBE0", "as_run": ["Our DFT code calculated the response to a field and the vibrations at Γ by perturbation theory in PBE0, for the relaxed crystal."], "by_quantity": ["birefringence: PBE0, of the electrons alone, at long wavelengths; in size", "refractive index: PBE0, of the electrons alone, at long wavelengths"], "in_general": "Perturbation theory gives the electronic permittivity and, except in most magnets, the Born charges. Where it can't take the ground state's functional, another stands in. Harmonic vibrations give the ions' part. Against measurements, r²SCAN's electronic permittivity was typically 5% off (HSE06's 2%), at worst 31% high or 66% low, and the top frequency 3%. Across 120 crystals, r²SCAN's static permittivity was typically 4% off below 20, and 21% above. Our DFT code gives the electrons' response and force constants. A repeat uses VASP. Our own scripts take slopes where runs give only forces or Berry phases, impose symmetry and sum rules, find the modes, and apply Gonze and Lee's formulas."}, "notes": ["Our DFT code calculated the response to a field and the vibrations at Γ by perturbation theory in PBE0, for the relaxed crystal."], "values": {"electronic_permittivity": 3.21, "static_permittivity": 15.2, "refractive_index": 1.79, "birefringence": 0.063, "lowest_optical_vibration_at_Γ_in_cm⁻¹": 159, "highest_vibration_at_Γ_without_the_longitudinal_shift_in_cm⁻¹": 962, "highest_vibration_at_Γ_with_the_longitudinal_shift_in_cm⁻¹": 962}, "structure": {"cell": {"a": 3.803, "c": 6.855}, "sites": [["Ba", "2a", 0, 0, 0], ["O", "4e", 0, 0, 0.3936]], "relaxed_in": "PBE0", "starting_structure": "a measured one from the Crystallography Open Database"}, "notes_on_the_results": {"notes": ["Electronic permittivity ε∞, with the ions held: 3.13 in the plane of a and b and 3.36 along c, with a mean of 3.21. Well below the gap and above the vibrations, the mean gives a refractive index of 1.790, and the birefringence is 0.063, with the higher index for a field along c.", "Born charges in e, as means over directions: Ba +2.84, O −1.42.", "Static permittivity, with the ions free and the cell held: 15.7 in the plane of a and b and 14.3 along c, with a mean of 15.2. Of the 12.0 that the ions add to the mean, 8.39 comes from the vibration at 159 cm⁻¹ (kinetic energy 81% O and 19% Ba) and 3.64 from that at 162 cm⁻¹ (81% O and 19% Ba). The polar vibrations' mean frequency, weighted by what each adds and taken over inverse squares, is 160 cm⁻¹.", "Optical vibrations at Γ, without the longitudinal shift, in cm⁻¹: 159* (×2), 162*, 178 (×2), 962. Those marked * are infrared-active. The lowest one's kinetic energy is 81% O and 19% Ba, and the highest one's 100% O. With the field that a long polar wave brings, the polar vibrations reach 357 cm⁻¹ at most, so the highest frequency is still the 962 of one that isn't polar."]}, "run_times": {"this_calculation": ["Our DFT code, PBE0 DFPT Γ-point phonons with their ground state (3 atoms, 7×7×7 k-mesh): 60 s on 16 vCPUs (AMD EPYC).", "Our DFT code, PBE0 single point (3 atoms, 5×5×5 k-mesh): 5 s on 16 vCPUs (AMD EPYC).", "Our DFT code, PBE0 DFPT permittivity and Born charges with their ground state (3 atoms, 5×5×5 k-mesh): 26 s on 16 vCPUs (AMD EPYC).", "Together these used 24 vCPU-minutes."]}}